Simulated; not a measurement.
{"formula": "BaPd2Zn3", "space_group": "Cmcm", "property": "optical response and colour of a metal", "method": {"name": "r²SCAN", "program": "dft", "known_error": "In our tests on 21 metals, its reflectance near 633 nm missed the measured one by 4 percentage points in the median, but by 19 to 28 in copper, TiN and AuAl₂, and in an earlier test by 38 in VN."}, "notes": ["The spectrum is that of independent particles, without local fields or spin–orbit coupling. The free electrons' damping isn't calculated, but taken as 0.1 eV. The transitions between bands are smeared by 0.1 eV, and their lifetimes, which would smooth peaks and dips, are left out.", "A reflectance is a flat surface's at normal incidence, and the colour is that of its mirror reflection in daylight. They and ε are means over polarisations. The film is free-standing and has that mean ε, and the sunlight is AM1.5G. The sphere is far smaller than the wavelength, and a value for a range is a mean over photon energy.", "The lowest plasmon is taken as the first energy at which ε₁ rises through zero with an ε₂ under 2, or under 5 if that zero is sharp. The strongest peak of energy loss can lie far higher. Over 8 eV ε₁ often grazes zero, so the plasmon can be many eV wide, and another zero could have counted. Its energy hasn't been tested against measurement."], "structure": {"cell": {"a": 10.49, "b": 8.076, "c": 5.646}, "sites": [["Ba", "4c", 0, 0.1656, 0.25], ["Pd", "8e", 0.3006, 0, 0], ["Zn", "4c", 0, 0.5788, 0.25], ["Zn", "8g", 0.1943, 0.7741, 0.25]], "relaxed_in": "r²SCAN", "starting_structure": "a calculated one from the Open Quantum Materials Database"}, "values": {"unscreened_plasma_energy_of_free_electrons_eV": 3.51, "least_unscreened_plasma_energy_over_polarisations_eV": 3.03, "polarisation_of_plasmon_and_onset": "along b", "lowest_plasmon_eV": 10.03, "interband_onset_eV": null, "reflectance_percent": {"450 nm": 56, "550 nm": 61, "633 nm": 62, "650 nm": 61}, "permittivity_at_633_nm": {"ε1": -7.7, "ε2": 16}, "interband_ε2": {"0.5 eV": 85, "0.75 eV": 56, "1 eV": 35, "1.25 eV": 26, "1.5 eV": 22, "2 eV": 16, "3 eV": 8.2, "5 eV": 4.7}, "plasmonic_quality_−ε1/ε2_at_633_nm": 0.47, "colour_CIELAB": {"L*": 83, "a*": -1, "b*": 5, "C*": 5}, "sunlight_absorbed_by_an_opaque_piece_percent": 36, "daylight_through_a_10_nm_film_percent": 31, "width_of_hyperbolic_range_eV": 0.0, "absorption_of_a_small_sphere_in_water_um2_per_um3": {"400 to 700 nm": 23, "700 to 1350 nm": 5.6}, "mean_interband_ε2_from_800_to_2500_nm": 42}, "ground_state": {"method": "r²SCAN", "program": "dft", "energy_above_hull_meV_per_atom": 0, "magnetic_order": "none"}, "notes_on_the_results": {"notes": ["The free electrons' plasma energy is 3.51 eV (3.7 along a, 3.8 along b and 3.0 along c). The plasmon is given for light polarised along b, where the crystal conducts best. That polarisation's ε₁ first rises through zero at 7.03 eV, but with an ε₂ of 2.5 that is too damped to count as a plasmon. With such a loss a zero counts only if its width is under a fifth of its energy, and this one's width is 6.26 eV. The lowest zero that is sharp, or has little loss, is the plasmon at 10.03 eV.", "For light polarised along b, the ε₂ of the transitions between bands is already over 1 at 0.3 eV, the lowest energy that is looked at, so no onset is given. A clear window, in which it stays under 1 just above the plasmon, is looked for only where the plasmon lies under 5 eV.", "At 633 nm, by axis, ε is −8.1 + 15i along a, −17 + 17i along b and 1.9 + 17i along c. Depending on the polarisation, it reflects 62% along a, 74% along b and 49% along c, a contrast of 24 points by the unrounded values.", "The absorption of a small sphere of it in water has no strong, clear peak between 0.5 and 5 eV, but rises to 84 μm² per μm³ by 5 eV. The sphere's plasmon needs ε₁ near −3.5 and a small ε₂.", "From 6.72 eV to 8 eV, the highest that is looked at, ε₁ is negative for one polarisation and positive for another, and that is the widest of several such stretches. But to count as hyperbolic it has to be larger in size than ε₂ in both, and no such range is 0.05 eV wide. Within that stretch it comes nearest at 7.16 eV, where ε is 0.34 + 2.9i along a, 0.07 + 2.5i along b and −0.40 + 2.9i along c."]}, "run_times": {"this_property": ["r²SCAN single point with independent-particle optics (12 atoms, 240 k-points, 120-point k-mesh for the optics, 182 bands, k·p interpolation between the k-points): 2.2 min on 4 vCPUs (AMD EPYC)."]}}